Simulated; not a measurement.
{"formula": "GaTaO4", "space_group": "Pnc2", "property": "refractive index and optical absorption", "method": {"name": "r²SCAN by independent particles, moved to HSE06's gap, without excitons, local fields, phonons or spin–orbit coupling", "program": "dft", "known_error": "In our tests on 54 crystals with direct gaps over 1.2 eV, it missed the refractive index measured below the gap by 3% on average, while Abbe numbers were about a quarter too high, and absorption near the edge was often only half the measured."}, "notes": ["The onsets share the error of HSE06's gap. In our tests on 35 oxides of early transition metals to which it gave over 4 eV, HSE06's gap was always wider than the measured one, mostly an edge of absorption, by 1.0 eV on average.", "Coordinates of k are in the reciprocal axes of the conventional cell.", "The remaining notes are on the crystal's structure and ground state.", "In a wide-gap oxide of Ti, V, Nb, Ta, Mo or W, the gap in r²SCAN is typically 0 to 15% below the measured edge of absorption, by our tests."], "caution": "The crystal's structure or ground state is in some doubt; see the notes after the results.", "values": {"refractive_index_at_long_wavelengths": 2.1, "electronic_permittivity": 4.41, "refractive_index_at_589_nm": 2.14, "refractive_index_at_589_nm_by_polarisation": {"along a": 2.19, "along b": 2.18, "along c": 2.07}, "birefringence_at_long_wavelengths": 0.109, "birefringence_at_589_nm": 0.119, "abbe_number": 35, "onset_of_direct_absorption_at_1_per_μm_eV": 5.31, "onset_above_band_gap_eV": 0.19, "onset_of_direct_absorption_at_10_per_μm_eV": 5.57, "direct_absorption_at_589_nm_per_μm": 0, "efficiency_of_an_ideal_solar_cell_0.5_μm_thick_by_direct_absorption_percent": 0.0}, "structure": {"cell": {"a": 4.935, "b": 4.637, "c": 5.575}, "sites": [["Ga", "2a", 0, 0, 0], ["Ta", "2b", 0.5, 0, 0.3548], ["O", "4c", 0.1776, 0.2294, 0.2796], ["O", "4c", 0.3289, 0.7246, 0.5561]], "relaxed_in": "r²SCAN", "starting_structure": "a calculated one from the Materials Project"}, "ground_state": {"method": "r²SCAN", "program": "dft", "energy_above_hull_meV_per_atom": 27, "magnetic_order": "none"}, "notes_on_the_results": {"notes": ["Every transition is moved up by 1.09 eV, which makes the least direct gap 5.27 eV, as in HSE06. The band gap in HSE06 is 5.11 eV, and without phonons nothing is absorbed between the two.", "The transition across r²SCAN's least direct gap, at a point near k = (0, 0.22, 0), is weak: its Kane energy 2|p|²/m is 0.10 eV, as a mean over polarisations (0.30 along a, 0.00 along b and 0.00 along c). The first transition at that point whose mean Kane energy is 1 eV or more lies 0.99 eV higher.", "The polarisations' onsets lie close together: their spread, from where one reaches 1 per μm to where all do, is 0.07 eV.", "Up to 12 eV, the mean ε₂, smoothed, has a peak of 7.3 at 7.1 eV.", "The remaining notes are on the crystal's structure and ground state.", "The crystal lies 27 meV per atom above another structure of this formula, one built by analogy with a form of InTaO₄, in space group P2/c."]}, "run_times": {"this_property": ["HSE06 single point with band energies (12 atoms, 54 k-points, bands at 10 k-points): 19 s on 16 vCPUs (AMD EPYC).", "r²SCAN single point with independent-particle optics, 2 runs (12 atoms, 128 k-points): 21 s (1 k-point for the optics, 30 empty bands) and 2.9 min (41 empty bands) on 4 vCPUs (AMD EPYC).", "Together these used 18 vCPU-minutes."]}}